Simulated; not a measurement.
{"formula": "NbIr", "space_group": "P4/mmm", "property": "surface energy and work function", "of": {"face": "(1 0 1)", "termination": "NbIr, with NbIr at 2.30 Å beneath it as cut"}, "method": {"name": "r²SCAN on a slab", "program": "dft", "known_error": "In our r²SCAN tests, work functions were 0.2 eV too low on average and up to 0.7 (37 faces of 16 crystals), and five elements' mean surface energies within 21% of measurement; compounds' are untested."}, "notes": ["The surface stress is rough: in our test on one face of a metal, it went from 0.8 to 1.9 N/m with the mesh and the thickness.", "The cut breaks 29.0 Nb–Ir (2.80 Å), 7.3 Ir–Ir (2.86 Å) and 7.3 Nb–Nb (2.86 Å) bonds per nm², for the two new faces together.", "The slab is bare and stoichiometric. A learned potential (PET-OMat) chose its cut and starting positions, from which r²SCAN relaxed it. A reconstruction may have been missed, and no other thickness was tried.", "The values leave out spin–orbit coupling."], "values": {"surface_energy_J_per_m2": 2.33, "work_function_eV": 4.23, "tensile_surface_stress_averaged_over_directions_N_per_m": 4.2, "outer_atoms_move_out_from_slab_middle_A": {"Nb": 0.1, "Ir": -0.16}}, "structure": {"cell": {"a": 2.861, "c": 3.869}, "sites": [["Nb", "1a", 0, 0, 0], ["Ir", "1d", 0.5, 0.5, 0.5]], "relaxed_in": "r²SCAN", "starting_structure": "a measured one from the Crystallography Open Database", "slab": {"atoms": 14, "thickness_A": 16.1, "surface_cell": {"a": 2.86, "b": 4.81, "gamma": 90.0}}}, "ground_state": {"method": "r²SCAN", "program": "dft", "energy_above_hull_meV_per_atom": 0, "magnetic_order": "none"}, "run_times": {"this_property": ["The learned potential PET-OMat, first guess at the structure, which DFT may not use (2 atoms): 12 s on 4 vCPUs (Intel Xeon).", "The learned potential PET-OMat, screening and relaxations of candidate slabs, 3 runs (at most 112 atoms): from 19 s (1 face) to 65 s (12 faces) on 16 vCPUs (AMD EPYC), summing to 1.7 min.", "r²SCAN relaxation in a fixed cell, 4 runs (cell with vacuum): from 25 s (10 atoms, 130 k-points, 3 steps) to 83 s (20 atoms, 65 k-points, 5 steps) on 16 vCPUs (AMD EPYC), summing to 4.0 min.", "r²SCAN relaxation in a fixed cell (8 atoms, 169 k-points, cell with vacuum, 3 steps): 57 s on 4 vCPUs (AMD EPYC).", "r²SCAN single point, 3 runs (cell with vacuum): from 17 s (14 atoms, 228 k-points) to 31 s (16 atoms, 190 k-points) on 16 vCPUs (AMD EPYC), summing to 72 s.", "r²SCAN single point, 7 runs: from 6 s (2 atoms, 6,137 k-points) to 55 s (10 atoms, 266 k-points, cell with vacuum) on 4 vCPUs, summing to 2.8 min.", "Together these used 2.1 vCPU-hours.", "These runs were for 5 cuts of its faces together."]}}